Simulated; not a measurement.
{"property": "hyperfine couplings of a paramagnetic defect, as ESR and ENDOR would see them", "host": "crystalline InGaZnO₄, with Ga and Zn ordered in rows", "formula": "InGaZnO4", "defect": "Sn on a site of Ga next to a vacancy of Ga", "symbol": "Sn_Ga–v_Ga", "charge": -1, "spin_S": "1/2", "method": "Every coupling is calculated by DFT, and not measured, in the plane-wave PAW program VASP 6.6.1 (a patched build), with the tensors as in Szász, Hornos, Marsman and Gali (Phys. Rev. B 88, 075202). Each is under its method's name: the screened hybrid HSE06; DD-PBE0, an unscreened hybrid with a share of 1/ε∞ = 0.247 of exact exchange (with ε∞ from r²SCAN in our DFT code); the meta-GGA r²SCAN; or the GGA PBEsol. With less exact exchange a trapped carrier tends to spread further. The cell has 168 sites, on r²SCAN's lattice from our DFT code, with the Γ point alone, a cutoff of 405 eV and the PAW files Ga_d_GW, In_d, O, Sn_d_GW and Zn_GW. The starting structure and the spin came from an earlier search over sites, shapes and spins, in r²SCAN and HSE06 in our DFT code. HSE06 relaxed it at that spin, aiming at forces under 0.05 eV/Å. Each method was then made self-consistent at that one structure and spin, from HSE06's orbitals. The contact term includes VASP's perturbative term for the core's polarisation at O, which VASP finds with a GGA's potential in every method. It leaves out the frozen core's polarisation at Ga, In, Sn and Zn. The calculation is scalar-relativistic, with no spin–orbit coupling, and so has no g shift and no orbital term. It has no vibrations either. Nuclear spins, moments and abundances are from EasySpin's table, after Stone (IAEA INDC(NDS)-0658 and 0650). For Zn the quadrupole moment is from Stone's later table (INDC(NDS)-0833).", "lab_check": "For nuclei other than transition-metal guests' own, the method passed its check against 73 measured couplings of 45 centres: HSE06's median error in a coupling's size was 7%, with 65 within 30%. DD-PBE0's was 7%, r²SCAN's 10% and PBEsol's 19%. HSE06's median error in 16 measured quadrupole couplings' sizes was 8%, and 58 of 71 centres had the point group of their source's model. Signs weren't checked, and many of the measured values were read from abstracts or from others' tables. Another 8 measured centres have no finished calculation.", "known_error": "In tests in HSE06 on a few centres, the largest coupling of the atom with the most spin changed by up to 7% in a cell twice as large (5 centres, in SiC, AlN, Si₃N₄ and HfO₂), by up to 3% with a higher cutoff and finer grids (9 centres), and by under 1% when relaxed further (10). In the first two of those tests, weaker couplings changed by up to 11% and 6%. All of those were at the Γ point. For five more centres in smaller cells of InGaZnO₄, In₂O₃ and ZnO, three of them at a mean-value point, the higher cutoff and finer grids changed none by over 4%. In narrower gaps the spin reaches further, and the errors are larger: for Se⁺ in Si, in PBEsol, 512 sites on a mesh changed the nearest Si's coupling by about 20%, and a weaker one by over a factor of two. Each PAW file was tested on a few small radicals or free ions, against all-electron X2C in PySCF in the same functional, with the coupling's operator by our own code. Each isotope below has VASP's error in a for the worst test with s-like spin, and for the worst with pure p or d spin, whose a comes from polarisation alone, where there was such a test. Those errors are percentages of the all-electron HSE06 value, and a positive one lies on the side away from zero. With p or d spin, much of r²SCAN's and PBEsol's difference from HSE06 in a is this error in the core's treatment, so b and the atoms' spins compare the functionals more fairly. The field gradients weren't tested in that way. Quadrupole couplings of B, Zn, Ga, Ge and In may be somewhat off. Searching 61 defects again, with three times the random moves, found a lower state at 7 of their 183 stable charges (4%).", "definitions": "Couplings are for H = S·A·I, with the state's whole spin S, and include the sign of the isotope's magnetic moment. The isotropic part a is the contact term. The axial part b is half of the dipolar principal value of largest size, so an axial tensor has a + 2b along its axis and a − b across it. At g = 2, 28.0 MHz splits a line by 1 mT. Vzz is the electric field gradient's principal value of largest size, and η is |Vxx − Vyy|/|Vzz|. In the methods other than HSE06, b and Vzz are from the principal values whose axes lie nearest to HSE06's. An atom's spin is the net spin, in electrons, of all the space that is nearer to it than to any other atom, so a vacancy's is shared among its neighbours. The parts by angular momentum are those within its PAW sphere, which misses much of a diffuse orbital and can take in some of a neighbour's. Places are in Å from the defect's middle. They and the axes are in the Cartesian frame of the primitive cell below. A small v is a vacancy.", "notes": ["In the search this charge was never the lowest, at any Fermi level in the gap, so it would be seen only out of equilibrium, as after light or irradiation."], "structure_in_HSE06": {"in_words": "One Sn lies on a 5-fold site of Ga, with 5 O at 1.94 to 2.06 Å. A 5-fold site of Ga is empty, 3.01 Å from the Sn.", "atoms_as_element_x_y_z_spin": ["Sn -0.82 -0.46 1.18 0.00", "O 0.87 0.48 1.33 0.01", "O -1.06 -0.61 -0.77 0.00", "O -2.53 0.60 1.18 0.00", "O -0.74 -2.48 1.16 0.00", "O -0.90 -0.52 3.24 0.00", "O 0.86 0.45 -3.30 0.02", "O 2.61 -0.66 -0.90 0.82", "O 0.76 2.66 -0.79 0.00"]}, "spin_on_all_atoms_by_element": {"HSE06": {"Ga": -0.01, "In": 0.0, "O": 0.99, "Sn": 0.0, "Zn": 0.02}, "DD-PBE0": {"Ga": -0.01, "In": 0.0, "O": 0.99, "Sn": 0.0, "Zn": 0.02}, "r²SCAN": {"Ga": -0.01, "In": 0.0, "O": 0.96, "Sn": 0.0, "Zn": 0.05}, "PBEsol": {"Ga": -0.01, "In": 0.0, "O": 0.92, "Sn": 0.0, "Zn": 0.09}}, "isotopes": {"¹¹⁹Sn": {"I": "1/2", "γ/2π_MHz/T": -15.966, "natural_abundance_percent": 8.59, "tests_on_radicals": {"with s-like spin": {"all_electron_a_in_HSE06_MHz": -4108, "VASP's_error_percent": {"HSE06": -2, "r²SCAN": -3, "PBEsol": 4}}, "with pure p spin": {"all_electron_a_in_HSE06_MHz": -1134, "VASP's_error_percent": {"HSE06": -9, "r²SCAN": -22, "PBEsol": 8}}, "VASP's_error_in_b_in_HSE06_percent": 0}}, "¹⁷O": {"I": "5/2", "γ/2π_MHz/T": -5.774, "Q_barn": -0.0256, "natural_abundance_percent": 0.038, "tests_on_radicals": {"with s-like spin": {"all_electron_a_in_HSE06_MHz": -275, "VASP's_error_percent": {"HSE06": 3, "r²SCAN": 15, "PBEsol": 6}}, "with pure p spin": {"all_electron_a_in_HSE06_MHz": -58.8, "VASP's_error_percent": {"HSE06": 5, "r²SCAN": 69, "PBEsol": 19}}, "VASP's_error_in_b_in_HSE06_percent": 2}}, "⁶⁹Ga": {"I": "3/2", "γ/2π_MHz/T": 10.248, "Q_barn": 0.171, "natural_abundance_percent": 60.108, "tests_on_radicals": {"with s-like spin": {"all_electron_a_in_HSE06_MHz": 1783, "VASP's_error_percent": {"HSE06": -1, "r²SCAN": -3, "PBEsol": 0}}, "with pure p spin": {"all_electron_a_in_HSE06_MHz": -310, "VASP's_error_percent": {"HSE06": 22, "r²SCAN": 31, "PBEsol": 5}}, "VASP's_error_in_b_in_HSE06_percent": -2}}, "⁶⁷Zn": {"I": "5/2", "γ/2π_MHz/T": 2.669, "Q_barn": 0.122, "natural_abundance_percent": 4.1, "tests_on_radicals": {"with s-like spin": {"all_electron_a_in_HSE06_MHz": 577, "VASP's_error_percent": {"HSE06": -2, "r²SCAN": -1, "PBEsol": 0}}, "VASP's_error_in_b_in_HSE06_percent": 3}}, "¹¹⁵In": {"I": "9/2", "γ/2π_MHz/T": 9.386, "Q_barn": 0.77, "natural_abundance_percent": 95.71, "tests_on_radicals": {"with s-like spin": {"all_electron_a_in_HSE06_MHz": 3007, "VASP's_error_percent": {"HSE06": -3, "r²SCAN": 0, "PBEsol": 1}}, "with pure p spin": {"all_electron_a_in_HSE06_MHz": -489, "VASP's_error_percent": {"HSE06": -3, "r²SCAN": 2, "PBEsol": -2}}, "VASP's_error_in_b_in_HSE06_percent": 0}}}, "about_the_shells": "No symmetry was imposed on the runs. The approximate point group has those of the crystal's operations that keep the nearby atoms within 0.07 Å (0.2 Å in a flexible network, if its bonds match), and the main spins and their couplings within 15%, in HSE06 or on a mesh if one was run. Spins and tensors are averaged over it, since the supercell and its k-point often have less symmetry than the defect. Where they split like nuclei by more than that, the group found is too low. A shell is the nuclei of one element that lie about as far from the defect's middle and whose principal values match within about 5% of the largest, by symmetry or by chance. Its values are their mean, and its place, neighbours and axis are those of one of them. Only the defect's own atoms, those with the most spin and the most strongly coupled are given, and none that lies nearly as close to the defect's image in the next cell. The values are for one frozen structure, whose spin can be gathered on fewer atoms than ESR finds. A real centre that hops or tunnels between like distortions shows their average, and one on another of the host's sites may differ.", "approximate_point_group": "C1", "shells": [{"nucleus": "¹¹⁹Sn", "count": 1, "role": "the defect's own", "place_Å": "-0.82 -0.46 1.18", "from_the_nearest_atom_with_the_most_spin_Å": 4.01, "neighbours": "5 O at 1.94 to 2.06 Å", "spin_on_each_atom": {"HSE06": 0.0, "DD-PBE0": 0.0, "r²SCAN": 0.0, "PBEsol": 0.0}, "isotropic_a_MHz": {"HSE06": 3.77, "DD-PBE0": 3.58, "r²SCAN": 8.79, "PBEsol": 8.31}, "axial_b_MHz": {"HSE06": 0.37, "DD-PBE0": 0.37, "r²SCAN": 0.43, "PBEsol": 0.41}, "principal_values_in_HSE06_MHz": [4.5, 3.62, 3.17], "axis_of_b_in_HSE06": "0.43 -0.22 0.87"}, {"nucleus": "¹⁷O", "count": 1, "role": "the one with the most spin in HSE06", "place_Å": "2.61 -0.66 -0.90", "neighbours": "1 Ga at 1.88 Å and 1 Zn at 1.99 Å", "spin_on_each_atom": {"HSE06": 0.817, "DD-PBE0": 0.819, "r²SCAN": 0.669, "PBEsol": 0.495}, "spin_in_its_sphere_in_HSE06": {"s": 0.012, "p": 0.662}, "isotropic_a_MHz": {"HSE06": -46.1, "DD-PBE0": -45.4, "r²SCAN": -83.5, "PBEsol": -19.9}, "core's_part_of_a_in_HSE06_MHz": 106, "axial_b_MHz": {"HSE06": -123, "DD-PBE0": -123, "r²SCAN": -102, "PBEsol": -73.4}, "principal_values_in_HSE06_MHz": [-292, 77.4, 76.2], "axis_of_b_in_HSE06": "0.30 -0.29 0.91", "quadrupole_coupling_eQVzz/h_MHz": {"HSE06": -13.4, "DD-PBE0": -13.5, "r²SCAN": -10.5, "PBEsol": -6.73}, "η_in_HSE06": 0.45}, {"nucleus": "⁶⁹Ga", "count": 1, "place_Å": "2.47 -2.50 -1.24", "from_the_nearest_atom_with_the_most_spin_Å": 1.88, "neighbours": "5 O at 1.85 to 2.21 Å", "spin_on_each_atom": {"HSE06": -0.01, "DD-PBE0": -0.009, "r²SCAN": -0.009, "PBEsol": -0.006}, "spin_in_its_sphere_in_HSE06": {"s": -0.005, "p": -0.01, "d": 0.002}, "isotropic_a_MHz": {"HSE06": -91.5, "DD-PBE0": -90.8, "r²SCAN": -86.7, "PBEsol": -71.6}, "axial_b_MHz": {"HSE06": -0.81, "DD-PBE0": -0.79, "r²SCAN": -0.93, "PBEsol": -0.42}, "principal_values_in_HSE06_MHz": [-93.2, -91.5, -90.0], "quadrupole_coupling_eQVzz/h_MHz": {"HSE06": -13.6, "DD-PBE0": -13.6, "r²SCAN": -12.6, "PBEsol": -12.2}, "η_in_HSE06": 0.23}, {"nucleus": "¹⁷O", "count": 1, "place_Å": "2.46 -2.39 0.96", "from_the_nearest_atom_with_the_most_spin_Å": 2.55, "neighbours": "2 Ga at 1.88 to 2.21 Å and 2 Zn at 1.98 to 1.99 Å", "spin_on_each_atom": {"HSE06": 0.079, "DD-PBE0": 0.079, "r²SCAN": 0.085, "PBEsol": 0.079}, "spin_in_its_sphere_in_HSE06": {"s": 0.004, "p": 0.072}, "isotropic_a_MHz": {"HSE06": -24.3, "DD-PBE0": -24.3, "r²SCAN": -23.3, "PBEsol": -13.5}, "core's_part_of_a_in_HSE06_MHz": 11.6, "axial_b_MHz": {"HSE06": -14.1, "DD-PBE0": -14.0, "r²SCAN": -14.9, "PBEsol": -13.0}, "principal_values_in_HSE06_MHz": [-52.4, -10.3, -10.1], "axis_of_b_in_HSE06": "0.05 0.81 -0.59", "quadrupole_coupling_eQVzz/h_MHz": {"HSE06": -3.2, "DD-PBE0": -3.2, "r²SCAN": -3.1, "PBEsol": -2.9}, "η_in_HSE06": 0.92}, {"nucleus": "⁶⁷Zn", "count": 1, "place_Å": "2.54 -0.46 1.39", "from_the_nearest_atom_with_the_most_spin_Å": 2.3, "neighbours": "4 O at 1.91 to 1.98 Å", "spin_on_each_atom": {"HSE06": 0.016, "DD-PBE0": 0.016, "r²SCAN": 0.035, "PBEsol": 0.043}, "spin_in_its_sphere_in_HSE06": {"s": -0.006, "p": -0.006, "d": 0.027}, "isotropic_a_MHz": {"HSE06": -25.5, "DD-PBE0": -25.4, "r²SCAN": -29.6, "PBEsol": -18.9}, "axial_b_MHz": {"HSE06": 3.12, "DD-PBE0": 3.12, "r²SCAN": 5.18, "PBEsol": 5.55}, "principal_values_in_HSE06_MHz": [-30.0, -27.3, -19.3], "axis_of_b_in_HSE06": "-0.07 -0.03 1.00", "quadrupole_coupling_eQVzz/h_MHz": {"HSE06": -8.11, "DD-PBE0": -8.12, "r²SCAN": -9.28, "PBEsol": -8.53}, "η_in_HSE06": 0.85}, {"nucleus": "⁶⁷Zn", "count": 1, "place_Å": "4.18 0.52 -1.26", "from_the_nearest_atom_with_the_most_spin_Å": 1.99, "neighbours": "4 O at 1.96 to 1.99 Å", "spin_on_each_atom": {"HSE06": 0.003, "DD-PBE0": 0.003, "r²SCAN": 0.011, "PBEsol": 0.017}, "spin_in_its_sphere_in_HSE06": {"s": -0.004, "p": -0.005, "d": 0.011}, "isotropic_a_MHz": {"HSE06": -16.0, "DD-PBE0": -15.8, "r²SCAN": -16.9, "PBEsol": -13.5}, "axial_b_MHz": {"HSE06": -1.29, "DD-PBE0": -1.3, "r²SCAN": -2.2, "PBEsol": -2.53}, "principal_values_in_HSE06_MHz": [-18.5, -15.1, -14.2], "axis_of_b_in_HSE06": "-0.27 0.88 0.38", "quadrupole_coupling_eQVzz/h_MHz": {"HSE06": 8.6, "DD-PBE0": 8.64, "r²SCAN": 8.05, "PBEsol": 7.1}, "η_in_HSE06": 0.68}, {"nucleus": "¹⁷O", "count": 1, "place_Å": "0.86 0.45 -3.30", "from_the_nearest_atom_with_the_most_spin_Å": 3.17, "neighbours": "3 In at 2.09 to 2.11 Å", "spin_on_each_atom": {"HSE06": 0.025, "DD-PBE0": 0.024, "r²SCAN": 0.056, "PBEsol": 0.071}, "spin_in_its_sphere_in_HSE06": {"s": 0.001, "p": 0.023}, "isotropic_a_MHz": {"HSE06": -5.39, "DD-PBE0": -5.39, "r²SCAN": -9.88, "PBEsol": -5.91}, "core's_part_of_a_in_HSE06_MHz": 3.67, "axial_b_MHz": {"HSE06": -4.52, "DD-PBE0": -4.43, "r²SCAN": -9.1, "PBEsol": -10.6}, "principal_values_in_HSE06_MHz": [-14.4, -0.96, -0.77], "axis_of_b_in_HSE06": "0.48 -0.28 0.83", "quadrupole_coupling_eQVzz/h_MHz": {"HSE06": 3.21, "DD-PBE0": 3.23, "r²SCAN": 2.62, "PBEsol": 2.3}, "η_in_HSE06": 0.09}, {"nucleus": "¹¹⁵In", "count": 1, "place_Å": "0.83 2.33 -4.22", "from_the_nearest_atom_with_the_most_spin_Å": 4.81, "neighbours": "6 O at 2.09 to 2.25 Å", "spin_on_each_atom": {"HSE06": 0.0, "DD-PBE0": 0.0, "r²SCAN": 0.0, "PBEsol": 0.0}, "isotropic_a_MHz": {"HSE06": -13.5, "DD-PBE0": -12.9, "r²SCAN": -28.0, "PBEsol": -27.4}, "axial_b_MHz": {"HSE06": 0.43, "DD-PBE0": 0.42, "r²SCAN": 0.65, "PBEsol": 0.78}, "principal_values_in_HSE06_MHz": [-14.0, -13.9, -12.6], "axis_of_b_in_HSE06": "-0.18 0.90 -0.40", "quadrupole_coupling_eQVzz/h_MHz": {"HSE06": 198, "DD-PBE0": 198, "r²SCAN": 186, "PBEsol": 189}, "η_in_HSE06": 0.6}], "agreement_between_methods": {"about": "Each is against HSE06. The overlap is 1 − Σ|s − s′|/Σ(|s| + |s′|) over all atoms, and is 1 where their spins are the same. The counts and the mean are over the shells above that have a principal value of 5 MHz or more in HSE06, and the mean is of the changes' sizes, in the principal value whose axis lies nearest to that of HSE06's largest. DD-PBE0 has nearly HSE06's share of exact exchange in this host, so their agreement is little test.", "DD-PBE0": {"overlap_of_the_atoms'_spins": 1.0, "shells_with_the_same_sign_of_a": "7 of 7", "same_strongest_shell": true, "mean_change_in_the_largest_principal_value_percent": 1}, "r²SCAN": {"overlap_of_the_atoms'_spins": 0.85, "shells_with_the_same_sign_of_a": "7 of 7", "same_strongest_shell": true, "mean_change_in_the_largest_principal_value_percent": 35}, "PBEsol": {"overlap_of_the_atoms'_spins": 0.68, "shells_with_the_same_sign_of_a": "7 of 7", "same_strongest_shell": true, "mean_change_in_the_largest_principal_value_percent": 42}}, "host_crystal": {"space_group": "P2/m", "primitive_cell_Å": ["6.6346 0.0248 0.0275", "-1.6479 2.8543 0.0000", "1.6985 0.9806 8.6074"], "supercell_matrix": [[-2, -3, 1], [0, 3, -1], [-1, -3, -1]], "nearest_image_Å": 13.2}, "run_times": ["a rough start in PBEsol or PBEsol+U, an HSE06 relaxation, and the couplings in HSE06 and then in the three other methods, in VASP (167 atoms): 8,673 s on 32 vCPUs (Intel Xeon)."]}